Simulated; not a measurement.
{"formula": "BaGdCl5", "space_group": "C2/c", "property": "Bader charges", "method": {"name": "r²SCAN+rVV10, with Bader's analysis of the density", "program": "our DFT code", "known_error": "In our tests on over 100 crystals, our DFT code's and VASP's mean charges of an element differed by 0.01 e in the median, and by about 0.3 e at most, in perchlorates, where our DFT code's match a calculation with all the electrons."}, "notes": ["A Bader charge is not an oxidation state: in a salt it's usually smaller, and in an alloy it also counts how the atoms share the space.", "Our own script averages the atoms' charges, and gives any maximum of the density on a bond between two like atoms of a non-metal or metalloid to those atoms.", "The remaining notes are on the crystal's structure and ground state.", "The gap of a halide in r²SCAN+rVV10 is typically 25 to 35% too narrow, by our tests.", "r²SCAN+rVV10 can choose the wrong magnetic order, or give one to a crystal that really has none."], "caution": "The crystal's structure or ground state is in some doubt; see the notes after the results.", "values": {"mean_charges_e": {"Ba": 1.64, "Gd": 2.12, "Cl": -0.75}, "mean_basin_volumes_Å3": {"Ba": 25.9, "Gd": 15.8, "Cl": 27.5}}, "structure": {"cell": {"a": 5.503, "b": 19.169, "c": 6.802, "beta": 92.89}, "sites": [["Ba", "4e", 0, 0.1721, 0.25], ["Gd", "4e", 0, 0.4224, 0.25], ["Cl", "4e", 0, 0.8711, 0.25], ["Cl", "8f", 0.0074, 0.3108, 0.9959], ["Cl", "8f", 0.2453, 0.4678, 0.598]], "relaxed_in": "r²SCAN+rVV10", "starting_structure": "a calculated one from the Materials Project"}, "ground_state": {"method": "r²SCAN+rVV10", "program": "our DFT code", "energy_above_hull_meV_per_atom": 0, "magnetic_order": "ferromagnetic", "kind_of_order_is_decided_in_this_method": false}, "notes_on_the_results": {"notes": ["The remaining notes are on the crystal's structure and ground state.", "The magnetic order is undecided, since the lowest states are too close to rank with confidence."]}, "run_times": {"this_property": ["Our DFT code, r²SCAN+rVV10 single point with Bader charges (14 atoms, 144 k-points, spin-polarised): 48 s on 16 vCPUs (AMD EPYC)."]}}